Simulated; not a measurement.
{"formula": "Gd2Hf2O7", "space_group": "Fd-3m", "property": "Bader charges", "method": {"name": "r²SCAN, with Bader's analysis of the density", "program": "our DFT code", "known_error": "In our tests on over 100 crystals, our DFT code's and VASP's mean charges of an element differed by 0.01 e in the median, and by about 0.3 e at most, in perchlorates, where our DFT code's match a calculation with all the electrons."}, "notes": ["A Bader charge is not an oxidation state: in a salt it's usually smaller, and in an alloy it also counts how the atoms share the space.", "Our own script averages the atoms' charges, and gives any maximum of the density on a bond between two like atoms of a non-metal or metalloid to those atoms.", "The values leave out spin–orbit coupling.", "The remaining notes are on the crystal's structure and ground state.", "The gap in r²SCAN is typically 20 to 30% too narrow, by our tests.", "r²SCAN can choose the wrong magnetic order, or give one to a crystal that really has none."], "structure": {"origin_choice": 2, "cell": {"a": 10.536}, "sites": [["Gd", "16c", 0, 0, 0], ["Hf", "16d", 0.5, 0.5, 0.5], ["O", "8a", 0.125, 0.125, 0.125], ["O", "48f", 0.4139, 0.125, 0.125]], "relaxed_in": "r²SCAN", "starting_structure": "a calculated one from the Materials Project"}, "values": {"mean_charges_e": {"Gd": 2.21, "Hf": 2.72, "O": -1.41}, "mean_basin_volumes_Å3": {"Gd": 14.6, "Hf": 9.9, "O": 13.9}}, "ground_state": {"method": "r²SCAN", "program": "our DFT code", "energy_above_hull_meV_per_atom": 0, "magnetic_order": "antiferromagnetic"}, "run_times": {"this_property": ["Our DFT code, r²SCAN single point with Bader charges (22 atoms, 5×5×5 k-mesh, spin-polarised): 27 s on 16 vCPUs (AMD EPYC)."]}}